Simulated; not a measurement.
{"formula": "K3Eu(AsO4)2", "space_group": "P2_1/m", "property": "Mössbauer parameters", "of": {"nucleus": "151Eu"}, "method": {"name": "r²SCAN", "program": "dft", "known_error": "In our tests its isomer shifts missed 26 measured ones by 1.3 mm/s on average, of a range of 14."}, "notes": ["The parameters are for atoms at rest. Velocities are for the γ ray of 21.54 keV. The coupling is eQVzz, for the ground level's tabulated quadrupole moment Q of +903 mb (Stone, IAEA, INDC(NDS)-0833, 2021).", "The isomer shift is against EuF₃, from the density at the nucleus by a straight line that is fitted to the measured shifts of 26 sites. It spreads the shifts of Eu(II) about half as widely again as they are measured. For Eu(III) it has held only in oxides and a fluoride. Beside Cl and Br, r²SCAN left that ion partly divalent, and its shift 4 mm/s too low. We haven't compared this nucleus's calculated couplings with measured ones.", "Spin–orbit coupling is left out, which can move the gradients at and beside Eu. In our tests it moved some heavy elements' by next to nothing, and Bi's in Bi₂Se₃ by over half.", "The gradients are those of the magnetic state, whose order, uneven filling of the orbitals or slight distortion can give a site a gradient or an asymmetry that the structure's symmetry forbids.", "The line was fitted to shifts from −13.6 to +0.8 mm/s, so one outside that range may be further off.", "The remaining notes are on the crystal's structure and ground state.", "r²SCAN puts Eu's filled 4f levels too high, which narrows the gap of a compound of divalent Eu or closes it, and its volume can be 5% too small. It also binds trivalent Eu too weakly, by about 0.6 eV for each Eu atom beyond its usual error, in our test against measurement.", "Beside the open 4f shell of trivalent Ce, Eu or Yb, the gap in r²SCAN usually opens at the 4f levels, and was 4 to 8 times too narrow in our tests on five oxides.", "r²SCAN can choose the wrong magnetic order, or give one to a crystal that really has none."], "caution": "The crystal's structure or ground state is in some doubt; see the notes after the results.", "values": {"sites": {"Eu": {"isomer_shift_mm_per_s": 1.0, "quadrupole_coupling_mm_per_s": null}}}, "structure": {"cell": {"a": 7.526, "b": 5.898, "c": 9.788, "beta": 91.14}, "sites": [["K", "2e", 0.0052, 0.25, 0.1937], ["K", "2e", 0.308, 0.25, 0.9181], ["K", "2e", 0.8647, 0.25, 0.5861], ["Eu", "2e", 0.5091, 0.25, 0.2849], ["As", "2e", 0.3144, 0.25, 0.5731], ["As", "2e", 0.7412, 0.25, 0.9109], ["O", "2e", 0.2027, 0.25, 0.4213], ["O", "2e", 0.5304, 0.25, 0.5312], ["O", "2e", 0.674, 0.25, 0.0751], ["O", "2e", 0.9619, 0.25, 0.8987], ["O", "4f", 0.2624, 0.0184, 0.6668], ["O", "4f", 0.3431, 0.5157, 0.1673]], "relaxed_in": "r²SCAN", "starting_structure": "a guess, made by putting other elements into another crystal's structure, and relaxing or resizing it with learned potentials"}, "ground_state": {"method": "r²SCAN", "program": "dft", "energy_above_hull_meV_per_atom": 0, "magnetic_order": "ferromagnetic", "kind_of_order_is_decided_in_this_method": false}, "notes_on_the_results": {"notes": ["At Eu the calculation gives a quadrupole coupling eQVzz of −17.10 mm/s, from Vzz = −13.6 at 43° to its shortest bond (to O) and η = 0.39, with Vzz in 10²¹ V/m².", "No quadrupole coupling is given as a value, since the f shell isn't half full, and this calculation can't be relied on for which of its orbitals are filled.", "No hyperfine field is given, since in our tests at Eu and Gd its contact part was 3 to 8 times the whole measured field.", "The remaining notes are on the crystal's structure and ground state.", "The crystal's relaxation moved far from the starting structure.", "Its Eu has a moment of about 6 μB, which marks it as trivalent, or nearly so. The real trivalent ion has no moment in its ground state, since its orbital moment, which is left out here, cancels its spin. r²SCAN also puts its one empty majority-spin 4f level at or just above the Fermi level, which closes any real gap or makes it far too narrow.", "The magnetic order is undecided, since the lowest states are too close to rank with confidence."]}, "run_times": {"this_property": ["r²SCAN single point with electric field gradients (28 atoms, 96 k-points, spin-polarised): 72 s on 16 vCPUs (Intel Xeon)."]}}